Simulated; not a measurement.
{"formula": "Ir3ZnIn2", "space_group": "P4/mmm", "property": "optical response and colour of a metal", "method": {"name": "r²SCAN", "program": "dft", "known_error": "In our tests on 21 metals, its reflectance near 633 nm missed the measured one by 4 percentage points in the median, but by 19 to 28 in copper, TiN and AuAl₂, and in an earlier test by 38 in VN."}, "notes": ["The spectrum is that of independent particles, without local fields or spin–orbit coupling. The free electrons' damping isn't calculated, but taken as 0.1 eV. The transitions between bands are smeared by 0.1 eV, and their lifetimes, which would smooth peaks and dips, are left out.", "A reflectance is a flat surface's at normal incidence, and the colour is that of its mirror reflection in daylight. They and ε are means over polarisations. The film is free-standing and has that mean ε, and the sunlight is AM1.5G. The sphere is far smaller than the wavelength, and a value for a range is a mean over photon energy.", "The lowest plasmon is taken as the first energy at which ε₁ rises through zero with an ε₂ under 2, or under 5 if that zero is sharp. The strongest peak of energy loss can lie far higher. Over 8 eV ε₁ often grazes zero, so the plasmon can be many eV wide, and another zero could have counted. Its energy hasn't been tested against measurement."], "values": {"unscreened_plasma_energy_of_free_electrons_eV": 5.16, "least_unscreened_plasma_energy_over_polarisations_eV": 4.55, "polarisation_of_plasmon_and_onset": "across c", "lowest_plasmon_eV": 18.42, "interband_onset_eV": null, "reflectance_percent": {"450 nm": 47, "550 nm": 50, "633 nm": 53, "650 nm": 53}, "permittivity_at_633_nm": {"ε1": 0.33, "ε2": 19}, "interband_ε2": {"0.5 eV": 33, "0.75 eV": 23, "1 eV": 22, "1.25 eV": 22, "1.5 eV": 21, "2 eV": 19, "3 eV": 13, "5 eV": 5.4}, "colour_CIELAB": {"L*": 76, "a*": 1, "b*": 4, "C*": 4}, "sunlight_absorbed_by_an_opaque_piece_percent": 44, "daylight_through_a_10_nm_film_percent": 27, "width_of_hyperbolic_range_eV": 0.0, "absorption_of_a_small_sphere_in_water_um2_per_um3": {"400 to 700 nm": 16, "700 to 1350 nm": 6.4}, "mean_interband_ε2_from_800_to_2500_nm": 23}, "structure": {"cell": {"a": 3.154, "c": 9.441}, "sites": [["Ir", "1a", 0, 0, 0], ["Ir", "2g", 0, 0, 0.3484], ["Zn", "1d", 0.5, 0.5, 0.5], ["In", "2h", 0.5, 0.5, 0.1767]], "relaxed_in": "r²SCAN", "starting_structure": "a guess, made by putting other elements into a known structure and scaling its cell"}, "ground_state": {"method": "r²SCAN", "program": "dft", "energy_above_hull_meV_per_atom": 62, "magnetic_order": "none"}, "notes_on_the_results": {"notes": ["The free electrons' plasma energy is 5.16 eV (5.4 across c and 4.6 along c). The plasmon is given for light polarised across c, where the crystal conducts best. That polarisation's ε₁ first rises through zero at 1.49 eV, but with an ε₂ of 21 that is too damped to count as a plasmon. The lowest zero that is sharp, or has little loss, is the plasmon at 18.42 eV.", "Up to 8 eV, the mean ε₂ of the transitions between bands has a local peak of 11 at 6.1 eV. For light polarised across c, the ε₂ of the transitions between bands is already over 1 at 0.3 eV, the lowest energy that is looked at, so no onset is given. A clear window, in which it stays under 1 just above the plasmon, is looked for only where the plasmon lies under 5 eV.", "Between 0.5 and 5 eV, a small sphere of it in water absorbs with its most prominent peak at 4.56 eV, where its cross-section for each volume is 52 μm² per μm³ and ε is 0.65 + 6.2i for the polarisation that absorbs most. The sphere's plasmon needs ε₁ near −3.5 and a small ε₂.", "From 3.64 eV to 4.23 eV, ε₁ is negative for one polarisation and positive for another, and that is the widest of several such stretches. But to count as hyperbolic it has to be larger in size than ε₂ in both, and no such range is 0.05 eV wide. Within that stretch it comes nearest at 3.76 eV, where ε is 0.50 + 9.4i across c and −0.70 + 8.7i along c."]}, "run_times": {"this_property": ["r²SCAN single point with independent-particle optics (6 atoms, 588 k-points, 147-point k-mesh for the optics, 89 bands, k·p interpolation between the k-points): 46 s on 4 vCPUs (AMD EPYC)."]}}